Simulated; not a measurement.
{"formula": "In4Te3", "space_group": "Pnnm", "property": "relaxed structure and ground state", "method": {"name": "HSE06", "program": "VASP 6.6.1", "in_general": "The crystal is relaxed with density functional theory in VASP, a plane-wave PAW code, using HSE06, a hybrid functional with a quarter of exact exchange at short range, with spin. DFT starts from a learned potential's guess (PET-MAD or PET-OMat) where that lies near the starting structure, and from the starting structure too where the guess goes far. A few collinear magnetic orders are tried wherever a moment survives, and the relaxation keeps the starting symmetry unless such an order lowers it. All this is at 0 K, for perfectly ordered crystals, without zero-point energy, spin–orbit coupling, a Hubbard U or long-range dispersion forces. VASP gives the energies, forces and stresses, and our own optimiser moves the atoms and the cell, with the stress corrected for the finite cutoff."}, "values": {"volume_Å3_per_atom": 32.56, "density_g_per_cm3": 6.14, "formation_energy_eV_per_atom": -0.374, "magnetic_order": "none"}, "structure": {"cell": {"a": 13.126, "b": 15.17, "c": 4.578}, "sites": [["In", "4g", 0.0253, 0.1848, 0], ["In", "4g", 0.1138, 0.4252, 0], ["In", "4g", 0.1486, 0.0327, 0], ["In", "4g", 0.156, 0.7131, 0], ["Te", "4g", 0.3534, 0.4188, 0], ["Te", "4g", 0.358, 0.0956, 0], ["Te", "4g", 0.3622, 0.7714, 0]], "relaxed_in": "HSE06", "starting_structure": "a measured one from the Crystallography Open Database", "before_relaxation": {"space_group": "Pnnm", "cell": {"a": 12.756, "b": 15.63, "c": 4.441}, "sites": [["In", "4g", 0.0248, 0.1831, 0], ["In", "4g", 0.1019, 0.4276, 0], ["In", "4g", 0.1459, 0.036, 0], ["In", "4g", 0.1551, 0.7154, 0], ["Te", "4g", 0.3519, 0.4223, 0], ["Te", "4g", 0.3605, 0.0965, 0], ["Te", "4g", 0.3626, 0.7739, 0]]}}, "measured": ["Measured at an unlisted temperature: a = 12.756 Å, b = 15.630 Å and c = 4.441 Å (Hogg and Sutherland, Acta Crystallographica B 29, 2483, 1973; COD 2106339). The relaxed volume is 3.0% larger. In the measured cell, the relaxed fractional coordinates put every atom within 0.16 Å of its measured place."], "notes_on_the_results": {"notes": ["Relaxed In₄Te₃: space group Pnnm, 28 atoms in the primitive cell, 32.56 Å³ per atom, 6.14 g/cm³", "Neighbours: In1 has 2 In at 2.82 and 2.84 Å and 4 Te (2 at 3.02 and 2 at 3.58 Å) [InTe₄, flat, with angles of 80, 91, 98 and 169°]. In2 has 5 Te (1 at 3.15, 2 at 3.28 and 2 at 3.47 Å) [2 more Te at 4.08 Å]. In3 and In4 have 1 In at 2.82 to 2.84 Å and 3 Te at 2.85 to 2.91 Å [InTe₃, with angles of 102, 104, 105 and 106°]. Te1 has 5 In (2 at 2.87, 1 at 3.15 and 2 at 3.58 Å). Te2 has 5 In (3 at 2.91 and 2 at 3.47 Å). Te3 has 5 In (1 at 2.85, 2 at 3.02 and 2 at 3.28 Å).", "DFT ends in this structure both from the starting structure and from a learned potential's guess. Those two relaxations were in r²SCAN, from whose result HSE06 went on.", "Formation energy: −0.374 eV per atom, from tetragonal In (space group I4/mmm) and trigonal Te (space group P3_121).", "Magnetism: no moments.", "r²SCAN had relaxed the crystal to 33.17 Å³ per atom. On HSE06's coarser k-mesh, r²SCAN has false forces of up to 0.13 eV/Å and a false stress of up to 0.81 GPa, which couldn't be corrected for. So the structure is less sure than usual.", "Band gap (HSE06): no result, since the search for the band edges couldn't be completed."]}, "run_times": {"this_calculation": ["The learned potential PET-MAD, first guess at the structure, which DFT may not use (28 atoms): 17 s on 4 vCPUs (AMD EPYC).", "The learned potential PET-OMat, finite-difference Hessian to precondition DFT's relaxation, 4 runs (28 atoms): 10 to 15 s each on 4 vCPUs, summing to 51 s.", "Our DFT code, r²SCAN single point (28 atoms, 48 k-points): 24 s on 16 vCPUs (Intel Xeon).", "Our DFT code, r²SCAN relaxation (28 atoms, 32 k-points, 7 steps): 60 s on 16 vCPUs (Intel Xeon).", "Our DFT code, r²SCAN relaxation (28 atoms, 3 k-points, 11 steps): 39 s on 4 vCPUs (AMD EPYC)."]}}